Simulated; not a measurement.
{"series": "Binding of SO₃²⁻, to give Au(I) with n × sulfite, at a net charge of +1 − 2n", "what_changes": "the number of ligands, n", "about": "These values are gathered from the members' own records, and the series may have further members that aren't given here. A pair of members is compared in the methods that have both. The methods disagree on it if two put it in opposite orders, each by more than any stated margin, and it's otherwise too close to tell if one is within that margin. Signs are counted likewise. A percentage is null where the mean size is within the margin. Agreement between methods doesn't show that they're right.", "quantities": [{"quantity": "log₁₀ K of binding, with 12 outer waters", "methods_and_checks": ["Single points in def2-TZVPD and SMD water, with any CCSD(T) in a local approximation (DLPNO) and near its basis limit, on B3LYP-D4's structures and vibrations of the lowest forms that a learned potential proposed, at 25 °C. Any CCSD(T) has ωB97M-V's outer waters. All methods share their arrangements, which scatter by about 6 kJ/mol a solute, so small differences between members may be chance. Against 553 binding constants that were measured, or follow from measured constants, ωB97M-V's values with 12 outer waters were 2.5 powers of ten off on average (50% of their mean size), with a mean error of +1.8. The other methods' average misses were: PBE0-D3(BJ) 3.3, r²SCAN-D4 2.9, CCSD(T) 2.5 (on 131). Between like-charged cases that differ only in the ion or the ligand, the 2741 changes were off by 67% of their measured mean size, and 92% of the 1754 of a power of ten or more had the right sign. Within one oxidation state, the 2708 changes were off by 67% of their measured mean size, and 92% of the 1736 of a power of ten or more had the right sign. The check of ωB97M-V, whose marks were 2 powers of ten, 50% and 85%, was missed."], "members": [{"member": "n = 1", "note": "[Au(H₂O)₂]⁺ + SO₃²⁻ ⇌ [Au(SO₃)(H₂O)]⁻ + H₂O.", "ωB97M-V": 17.0, "PBE0-D3(BJ)": 19.3, "r²SCAN-D4": 19.5, "CCSD(T)": 23.0}, {"member": "n = 2", "note": "[Au(SO₃)(H₂O)]⁻ + SO₃²⁻ ⇌ [Au(SO₃)₂]³⁻ + H₂O.", "ωB97M-V": 7.3, "PBE0-D3(BJ)": 9.9, "r²SCAN-D4": 8.6}], "agreement": {"margin": 0.5, "all methods": {"on_each_member's_sign": {"agree": 2, "disagree": 0}, "on_each_pair's_order": {"agree": 1, "disagree": 0}}, "PBE0-D3(BJ) against ωB97M-V": {"on_each_member's_sign": {"agree": 2, "disagree": 0}, "on_each_pair's_order": {"agree": 1, "disagree": 0}, "mean_difference": 2.45, "mean_absolute_difference_as_percent_of_the_mean_size": 20.2, "mean_absolute_difference_in_changes_between_members_as_percent_of_their_mean_size": 3.1}, "r²SCAN-D4 against ωB97M-V": {"on_each_member's_sign": {"agree": 2, "disagree": 0}, "on_each_pair's_order": {"agree": 1, "disagree": 0}, "mean_difference": 1.9, "mean_absolute_difference_as_percent_of_the_mean_size": 15.6, "mean_absolute_difference_in_changes_between_members_as_percent_of_their_mean_size": 12.4}}}, {"quantity": "log₁₀ K of binding, with no outer waters", "methods_and_checks": ["Single points in def2-TZVPD and SMD water, with any CCSD(T) in a local approximation (DLPNO) and near its basis limit, on B3LYP-D4's structures and vibrations of the lowest forms that a learned potential proposed, at 25 °C. Each species' form was chosen by ωB97M-V, allowing for outer waters, and so needn't be its lowest without them, or in another method. Against 553 binding constants that were measured, or follow from measured constants, ωB97M-V's values with no outer waters were 9.3 powers of ten off on average (185% of their mean size), with a mean error of +9.3. The other methods' average misses were: PBE0-D3(BJ) 10.0, r²SCAN-D4 10.1, LC-ωPBE-D3(BJ) 10.4, CCSD(T) 9.1 (on 188). Between like-charged cases that differ only in the ion or the ligand, the 2741 changes were off by 121% of their measured mean size, and 93% of the 1754 of a power of ten or more had the right sign. Within one oxidation state, the 2708 changes were off by 120% of their measured mean size, and 93% of the 1736 of a power of ten or more had the right sign. The check of ωB97M-V, whose marks were 2 powers of ten, 50% and 85%, was missed."], "members": [{"member": "n = 1", "note": "[Au(H₂O)₂]⁺ + SO₃²⁻ ⇌ [Au(SO₃)(H₂O)]⁻ + H₂O.", "ωB97M-V": 27.7, "PBE0-D3(BJ)": 32.7, "r²SCAN-D4": 34.7, "LC-ωPBE-D3(BJ)": 29.8, "CCSD(T)": 33.7}, {"member": "n = 2", "note": "[Au(SO₃)(H₂O)]⁻ + SO₃²⁻ ⇌ [Au(SO₃)₂]³⁻ + H₂O.", "ωB97M-V": 15.4, "PBE0-D3(BJ)": 17.8, "r²SCAN-D4": 17.8, "LC-ωPBE-D3(BJ)": 17.9}], "agreement": {"margin": 0.5, "all methods": {"on_each_member's_sign": {"agree": 2, "disagree": 0}, "on_each_pair's_order": {"agree": 1, "disagree": 0}}, "PBE0-D3(BJ) against ωB97M-V": {"on_each_member's_sign": {"agree": 2, "disagree": 0}, "on_each_pair's_order": {"agree": 1, "disagree": 0}, "mean_difference": 3.7, "mean_absolute_difference_as_percent_of_the_mean_size": 17.2, "mean_absolute_difference_in_changes_between_members_as_percent_of_their_mean_size": 21.1}, "r²SCAN-D4 against ωB97M-V": {"on_each_member's_sign": {"agree": 2, "disagree": 0}, "on_each_pair's_order": {"agree": 1, "disagree": 0}, "mean_difference": 4.7, "mean_absolute_difference_as_percent_of_the_mean_size": 21.8, "mean_absolute_difference_in_changes_between_members_as_percent_of_their_mean_size": 37.4}, "LC-ωPBE-D3(BJ) against ωB97M-V": {"on_each_member's_sign": {"agree": 2, "disagree": 0}, "on_each_pair's_order": {"agree": 1, "disagree": 0}, "mean_difference": 2.3, "mean_absolute_difference_as_percent_of_the_mean_size": 10.7, "mean_absolute_difference_in_changes_between_members_as_percent_of_their_mean_size": 3.3}}}, {"quantity": "the product's shortest bond from the centre to that ligand, in Å", "methods_and_checks": ["B3LYP-D4 in C-PCM water, with no outer waters. Each species' form was chosen by ωB97M-V, allowing for outer waters, and so needn't be its lowest without them, or in another method."], "members": [{"member": "n = 1", "note": "In [Au(SO₃)(H₂O)]⁻.", "B3LYP-D4": 2.272}, {"member": "n = 2", "note": "In [Au(SO₃)₂]³⁻.", "B3LYP-D4": 2.343}]}]}